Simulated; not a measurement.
{"formula": "K2W2O7", "space_group": "P2_1/c", "property": "refractive index and optical absorption", "method": {"name": "r²SCAN by independent particles, moved to HSE06's gap, without excitons, local fields, phonons or spin–orbit coupling", "program": "dft", "known_error": "In our tests on 54 crystals with direct gaps over 1.2 eV, it missed the refractive index measured below the gap by 3% on average, while Abbe numbers were about a quarter too high, and absorption near the edge was often only half the measured."}, "notes": ["If p, d or f levels of W form a band edge, spin–orbit coupling mixes them, which can brighten a weak or forbidden transition, though not one that parity forbids, and can shrink the spread between polarisations.", "The onsets share the error of HSE06's gap. In our tests on 25 oxides of early transition metals to which it gave 2 to 4 eV, HSE06 missed the measured gap, mostly an edge of absorption, by 0.4 eV on average, and was usually too wide.", "Coordinates of k are in the reciprocal axes of the conventional cell.", "The remaining notes are on the crystal's structure and ground state.", "The measured crystal that matches it was made under high pressure, and may be only metastable at normal pressure.", "The gap in r²SCAN is typically 20 to 30% too narrow, by our tests."], "structure": {"cell": {"a": 3.899, "b": 13.696, "c": 6.003, "beta": 90.39}, "sites": [["K", "4e", 0.4879, 0.1677, 0.1707], ["W", "4e", 0.0492, 0.5667, 0.7834], ["O", "2a", 0, 0, 0], ["O", "4e", -0.0039, 0.0819, 0.4116], ["O", "4e", -0.0048, 0.1879, 0.8116], ["O", "4e", 0.4898, 0.056, 0.7243]], "relaxed_in": "r²SCAN", "starting_structure": "a measured one from the Crystallography Open Database"}, "values": {"refractive_index_at_long_wavelengths": 2.0, "electronic_permittivity": 4.01, "refractive_index_at_589_nm": 2.06, "refractive_index_at_589_nm_by_polarisation": {"along b": 2.0, "at 12° from a": 2.06, "at 11° from c": 2.12}, "birefringence_at_long_wavelengths": 0.095, "birefringence_at_589_nm": 0.113, "abbe_number": 24, "onset_of_direct_absorption_at_1_per_μm_eV": 4.48, "onset_above_band_gap_eV": 0.66, "onset_of_direct_absorption_at_10_per_μm_eV": 4.78, "direct_absorption_at_589_nm_per_μm": 0, "efficiency_of_an_ideal_solar_cell_0.5_μm_thick_by_direct_absorption_percent": 0.0}, "ground_state": {"method": "r²SCAN", "program": "dft", "energy_above_hull_meV_per_atom": 0, "magnetic_order": "none"}, "notes_on_the_results": {"notes": ["Every transition is moved up by 0.97 eV, which makes the least direct gap 4.45 eV, as in HSE06. The band gap in HSE06 is 3.82 eV, and without phonons nothing is absorbed between the two.", "The transition across r²SCAN's least direct gap, at a point near k = (0.02, 0.08, 0.47), is weak: its Kane energy 2|p|²/m is 0.06 eV, as a mean over polarisations. Several states lie at each end, and the Kane energy is summed over those at one end. The first transition at that point whose mean Kane energy is 1 eV or more lies 0.33 eV higher.", "Some polarisation reaches 1 per μm at 4.45 eV, and at 4.73 eV all of them do, a spread of 0.28 eV. The first polarisation lies nearly perpendicular to the ab plane and the last at 6° from a, 87° apart.", "Up to 11 eV, the mean ε₂, smoothed, has peaks of 3.4 at 5.1 eV, 7.8 at 6.2 eV, 5.6 at 6.9 eV and 2.9 at 9.1 eV."]}, "run_times": {"this_property": ["HSE06 single point with band energies (22 atoms, 30 k-points, bands at 7 k-points): 43 s on 16 vCPUs (AMD EPYC).", "r²SCAN single point with independent-particle optics, 2 runs (22 atoms, 48 k-points): 37 s (1 k-point for the optics, 56 empty bands) and 14 min (88 empty bands) on 4 vCPUs (AMD EPYC).", "Together these used 70 vCPU-minutes."]}}